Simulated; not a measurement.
{"formula": "PdPtAuB", "space_group": "R3m", "property": "plasma frequency and Fermi velocity", "method": {"name": "r²SCAN", "program": "The DFT code and BoltzTraP2 26.3.1", "known_error": "In our tests on 28 metals, its plasma frequencies missed the measured ones by 13% in the median and were mostly too high, most of all in the magnets Fe and FeSn, at 1.7 and 2.6 times the measured."}, "notes": ["BoltzTraP2 interpolated the bands from 1030 irreducible k-points. The sums over the Fermi surface are at 300 K, without spin–orbit coupling. The plasma frequency is Drude's, unscreened. All electrons are taken to have one mean free path λ, which isn't calculated. Correlations that make electrons heavier are left out."], "structure": {"cell": {"a": 3.222, "c": 19.247}, "sites": [["Pd", "3a", 0, 0, 0], ["Pt", "3a", 0, 0, 0.2212], ["Au", "3a", 0, 0, 0.7765], ["B", "3a", 0, 0, 0.6042]], "relaxed_in": "r²SCAN", "starting_structure": "a calculated one from the Alexandria database"}, "values": {"plasma_frequency_eV": 4.75, "rms_fermi_velocity_1e5_m_per_s": 7.07, "resistivity_times_mean_free_path_1e-16_ohm_m2": 16.8, "lowest_plasma_frequency_eV": 4.09, "highest_plasma_frequency_eV": 5.85, "resistivity_times_mean_free_path_along_best_axis_1e-16_ohm_m2": 12.7, "resistivity_times_mean_free_path_along_worst_axis_1e-16_ohm_m2": 20.0}, "ground_state": {"method": "r²SCAN", "program": "dft", "energy_above_hull_meV_per_atom": 71, "magnetic_order": "none"}, "notes_on_the_results": {"notes": ["The plasma frequency is 4.09 eV in the ab plane and 5.85 along c, with a root mean square of 4.75. On their own k-mesh, these sums have 0.25 states per eV and atom at the Fermi level.", "The resistivity times λ is 20.0 × 10⁻¹⁶ Ω m² in the ab plane and 12.7 along c, with a harmonic mean of 16.8."]}, "run_times": {"this_property": ["r²SCAN single point with band energies, 4 runs (4 atoms, 800 k-points): from 11 s (bands at 144 k-points) to 20 s (bands at 320 k-points) on 4 vCPUs (AMD EPYC), summing to 68 s.", "r²SCAN single point with band energies (4 atoms, 800 k-points, bands at 1,030 k-points): 12 s on 16 vCPUs (AMD EPYC).", "BoltzTraP2, band interpolation and Boltzmann transport, 3 runs (4 atoms, 3 bands): from 7 s (144 irreducible k-points) to 10 s (1,030 irreducible k-points) on 4 vCPUs (Intel Xeon), summing to 24 s.", "Together these used 9.3 vCPU-minutes."]}}